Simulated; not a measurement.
{"material": "amorphous SiO₂/largely crystalline HfO₂ with an oxide layer of 75% Sm and 25% Al", "family": "dipole layers between amorphous silica and largely crystalline hafnia", "design": {"dopant": "Sm", "codopant": "Al", "share": 25}, "added_cations_1e14_per_cm2": {"Al": 1.81, "Sm": 5.44}, "method": "Learned potentials made this structure. NEP89 quenched the two films, and PET-MAD relaxed them, and then, with every mass set to 25 u, melted the middle of the stack at 5000 K, held it at 3200 K for 4.5 ps, cooled it to 1400 K in 9 ps and then to 100 K, and relaxed it. r²SCAN in our DFT code at 500 eV (PAW, Γ point, dipole correction) then relaxed it for up to 12 steps, towards 0.12 eV/Å. Atoms tagged 0 stayed where the potentials put them, and those tagged 2 moved as one body. The undoped stacks' and crystalline oxides' values were calculated beforehand in our DFT code, with the same PAW files. A threshold shift is the vacuum step of a blank, which is the same stack with a layer of HfO₂, less this stack's. The learned potential is poor for open 4f shells, so it melted Y in place of Sm, and only the DFT relaxation tells the two apart. There Sm is trivalent, with its 4f electrons held in the core, so their levels are left out of the gap.", "check_against_measurements": "This method missed its check: for six elements, differences between mean shifts were 0.32 V off, where 0.25 was allowed and predicting no change gives 0.44. That supports a large change's direction, and not its size. The other quantities are unchecked. Measured with Al alone, in other stacks: +40 mV for each 10¹⁴/cm² (Suarez-Segovia et al., IEEE Electron Device Letters), and +0.12 V for 0.56 nm of its oxide (Zheng et al., IEEE Transactions on Electron Devices, 2022). No measured shift was compared for Sm.", "limits": "There is no silicon channel, gate metal or fixed charge, and the layer was put at the interface by hand. The potentials have no explicit long-range electrostatics. PET-MAD's energies favour large dipoles more than r²SCAN's do, so it probably exaggerates differences between layers. The slab's free faces can set its gap. The melt's height is fixed by an assumed volume for each oxide, which the added thickness mostly repeats.", "note": "This is one small glass. Its step scatters from glass to glass by 0.6 to 1.2 V, depending on the layer, so only the mean of many is a prediction. A state's shares are as our DFT code divides it among the atoms, and another division would give other shares.", "caution": "Some of these results are doubtful; see the notes after them.", "zero_of_the_shifts": "The blank only adds HfO₂ to HfO₂, which should shift nothing, yet its vacuum step lies 0.26 ± 0.05 V from that of the stack with no layer, for an unknown cause. So the zero of these shifts is unsure by about that much, and those from the blank were mostly more negative than the measured ones.", "threshold_shift_of_all_cells_V": {"mean": -0.41, "standard_error": 0.08, "cells": 128, "mean_from_the_stack_with_no_layer": -0.145}, "r2SCAN": {"vacuum_step_hafnia_less_silica_eV": -1.388, "slab_gap_eV": 4.464, "highest_filled_state_shares": {"Si": 0.01, "O": 0.95, "Hf": 0.02, "Sm": 0.01, "Al": 0.0}, "lowest_empty_state_shares": {"Si": 0.0, "O": 0.4, "Hf": 0.6, "Sm": 0.0, "Al": 0.0}, "threshold_shift_V": -0.634, "largest_force_left_eV_per_angstrom": 0.133, "dopants": {"Al": {"effective_coordination_number": 4.4, "oxygen_bond_angstrom": 1.811, "share_of_its_oxygens_on_Si": 0.22, "share_of_its_oxygens_on_Hf": 0.78}, "Sm": {"effective_coordination_number": 6.02, "oxygen_bond_angstrom": 2.348, "share_of_its_oxygens_on_Si": 0.45, "share_of_its_oxygens_on_Hf": 0.66}}, "Si_O_Si_bridges": 39, "oxygens_on_one_Si": 18, "O_O_bonds": 0}, "structure_from_the_learned_potentials": {"cell_angstrom": [10.5, 10.5, 29.0], "elements": "Si O Si O Si O Si Si O O O Si O Si O O O Si O O O O Si O Si O O O O Si O O O O O O Si Si Si Si Si O O O O O Si O O O O O O O O O Si O O O Si Si O O O Si O Si O O Si Si O O Hf Hf O O Hf O Hf O O O O Hf Hf O Hf O Hf O O Hf O O O O O Hf O Hf O O O O Hf O O O O Hf O O Hf O O Hf Hf O O Hf O Hf Hf O Hf O O O Hf O O O Hf O O O O O O Hf Hf O O Sm Sm Al Sm Sm Sm O O Sm O O O Al O O O O O O", "tags": "01010000111111011111110110011001001011101000011110000010000101001101001012122112212112211222111221112121111122121111221112221212122122122212122211111111111111111111", "positions_angstrom": [[3.743, 9.258, 7.245], [5.092, 2.471, 13.512], [0.996, 9.025, 6.403], [4.357, 9.826, 14.333], [5.669, 6.847, 7.411], [3.729, 0.395, 7.458], [1.188, 6.043, 6.084], [9.689, 3.949, 5.853], [6.913, 2.984, 14.985], [0.968, 3.545, 18.441], [6.14, 2.37, 10.661], [8.731, 1.128, 9.301], [1.226, 6.695, 15.108], [1.02, 5.782, 10.965], [6.398, 7.084, 8.836], [8.486, 6.738, 13.628], [3.526, 4.316, 14.663], [6.31, 3.965, 11.029], [0.351, 4.721, 9.901], [9.017, 10.208, 10.051], [4.676, 4.202, 10.851], [1.956, 5.026, 12.0], [3.985, 4.706, 6.205], [9.979, 3.069, 13.039], [5.269, 8.644, 14.903], [5.349, 4.508, 5.28], [6.988, 3.467, 7.113], [8.948, 2.248, 10.497], [5.111, 7.132, 14.283], [10.188, 5.199, 8.518], [9.614, 4.097, 7.48], [10.232, 0.684, 12.164], [8.946, 6.193, 8.803], [3.477, 3.138, 6.444], [1.523, 7.084, 10.075], [4.702, 2.614, 8.526], [6.703, 2.681, 13.398], [8.967, 7.251, 12.192], [4.575, 2.616, 10.136], [4.295, 1.884, 7.141], [9.226, 1.982, 12.096], [2.595, 9.152, 6.096], [4.532, 5.652, 7.456], [8.241, 4.316, 5.147], [0.747, 9.041, 8.014], [3.348, 1.975, 10.871], [0.234, 4.879, 19.053], [7.852, 7.154, 11.026], [10.233, 6.231, 11.922], [8.18, 1.117, 6.109], [0.695, 7.567, 5.737], [9.844, 1.242, 8.118], [0.072, 10.287, 5.915], [0.232, 5.026, 5.266], [9.62, 8.72, 12.145], [2.716, 5.594, 5.68], [6.854, 4.629, 5.962], [5.634, 1.477, 6.329], [7.288, 1.22, 8.52], [7.793, 1.614, 12.842], [9.772, 1.103, 6.467], [10.168, 9.883, 11.17], [5.046, 8.304, 6.908], [3.22, 8.6, 8.638], [7.154, 4.84, 10.008], [7.585, 6.354, 9.651], [6.85, 6.189, 6.472], [1.675, 8.536, 9.3], [0.929, 5.877, 7.695], [10.278, 2.436, 5.669], [0.77, 8.005, 15.998], [7.044, 1.832, 7.024], [5.432, 5.157, 16.25], [3.152, 3.132, 21.84], [4.92, 3.26, 15.556], [1.903, 6.624, 23.426], [6.006, 4.878, 23.85], [9.028, 1.676, 15.664], [2.739, 10.267, 19.787], [0.756, 4.874, 23.853], [1.904, 3.126, 23.426], [4.431, 8.293, 20.176], [8.401, 3.125, 21.841], [6.96, 1.372, 19.797], [1.251, 1.268, 16.5], [9.815, 8.374, 22.322], [7.153, 3.126, 23.427], [4.015, 10.018, 18.305], [2.819, 3.309, 19.692], [0.759, 8.374, 23.847], [4.566, 8.378, 22.322], [5.68, 10.128, 22.037], [4.295, 4.928, 20.184], [5.538, 4.938, 18.328], [9.643, 4.557, 20.245], [0.758, 1.376, 23.849], [8.4, 6.629, 21.84], [9.529, 1.424, 20.184], [9.084, 2.898, 17.984], [5.453, 8.444, 18.344], [3.199, 4.88, 23.798], [8.192, 6.664, 19.556], [0.429, 6.622, 22.037], [0.767, 3.831, 15.334], [7.07, 8.379, 19.783], [1.067, 10.11, 18.643], [8.095, 10.176, 19.639], [1.843, 8.294, 20.091], [0.431, 3.126, 22.036], [3.15, 10.125, 21.839], [1.756, 1.598, 19.735], [9.816, 4.874, 22.323], [1.649, 5.305, 19.805], [4.049, 3.442, 18.101], [0.236, 1.474, 18.306], [6.696, 10.026, 17.84], [8.45, 1.38, 23.798], [1.902, 10.124, 23.424], [2.902, 0.295, 15.346], [4.166, 1.491, 20.174], [6.873, 8.859, 15.06], [9.816, 1.377, 22.323], [6.008, 1.376, 23.852], [7.152, 6.627, 23.425], [8.107, 3.015, 19.721], [3.2, 8.376, 23.797], [3.072, 6.749, 19.804], [3.2, 1.378, 23.792], [9.585, 8.364, 19.969], [8.447, 4.877, 23.795], [4.566, 4.878, 22.323], [4.144, 6.532, 18.119], [8.451, 8.377, 23.798], [8.4, 10.128, 21.841], [0.37, 2.103, 14.845], [5.679, 3.127, 22.038], [3.15, 6.627, 21.84], [6.008, 8.379, 23.849], [9.22, 0.014, 18.044], [0.427, 10.125, 22.036], [8.59, 4.826, 15.719], [4.568, 1.376, 22.321], [7.154, 10.127, 23.427], [5.679, 6.628, 22.035], [1.696, 9.23, 15.45], [5.297, 1.354, 18.282], [3.526, 6.329, 15.635], [0.536, 8.469, 18.911], [8.351, 10.071, 16.121], [3.072, 3.251, 12.658], [7.198, 6.496, 15.459], [4.311, 1.491, 16.231], [6.592, 3.185, 17.529], [10.233, 5.272, 14.198], [1.258, 7.653, 17.527], [9.843, 6.083, 18.408], [6.872, 6.729, 17.888], [8.164, 3.204, 16.398], [6.93, 4.07, 12.524], [2.165, 1.526, 13.971], [4.72, 8.286, 16.417], [7.095, 4.864, 19.694], [1.107, 9.55, 10.478], [9.679, 8.36, 15.958]]}, "structure_after_r2SCAN": {"cell_angstrom": [10.5, 10.5, 29.0], "elements": "Si O Si O Si O Si Si O O O Si O Si O O O Si O O O O Si O Si O O O O Si O O O O O O Si Si Si Si Si O O O O O Si O O O O O O O O O Si O O O Si Si O O O Si O Si O O Si Si O O Hf Hf O O Hf O Hf O O O O Hf Hf O Hf O Hf O O Hf O O O O O Hf O Hf O O O O Hf O O O O Hf O O Hf O O Hf Hf O O Hf O Hf Hf O Hf O O O Hf O O O Hf O O O O O O Hf Hf O O Sm Sm Al Sm Sm Sm O O Sm O O O Al O O O O O O", "tags": "01010000111111011111110110011001001011101000011110000010000101001101001012122112212112211222111221112121111122121111221112221212122122122212122211111111111111111111", "positions_angstrom": [[3.743, 9.258, 7.245], [5.148, 2.419, 13.573], [0.996, 9.025, 6.403], [4.784, 9.872, 14.247], [5.669, 6.847, 7.411], [3.729, 0.395, 7.458], [1.188, 6.043, 6.084], [9.689, 3.949, 5.853], [7.03, 2.865, 15.056], [1.489, 3.548, 18.135], [6.172, 2.442, 10.65], [8.726, 1.128, 9.281], [1.568, 6.503, 15.078], [1.069, 5.83, 10.863], [6.398, 7.084, 8.836], [8.67, 6.702, 13.494], [3.825, 4.48, 14.623], [6.314, 4.015, 11.106], [0.424, 4.706, 9.858], [9.048, 10.241, 10.082], [4.694, 4.254, 10.862], [1.947, 5.156, 11.996], [3.985, 4.706, 6.205], [9.947, 3.142, 12.859], [5.782, 8.691, 14.63], [5.349, 4.508, 5.28], [6.988, 3.467, 7.113], [8.936, 2.277, 10.428], [5.45, 7.211, 14.023], [10.188, 5.199, 8.518], [9.614, 4.097, 7.48], [10.264, 0.768, 12.171], [8.946, 6.193, 8.803], [3.477, 3.138, 6.444], [1.586, 7.115, 10.002], [4.702, 2.614, 8.526], [6.744, 2.632, 13.456], [9.041, 7.339, 12.097], [4.602, 2.663, 10.136], [4.295, 1.884, 7.141], [9.179, 2.031, 12.015], [2.595, 9.152, 6.096], [4.532, 5.652, 7.456], [8.241, 4.316, 5.147], [0.747, 9.041, 8.014], [3.375, 2.011, 10.845], [0.734, 4.85, 18.795], [7.905, 7.353, 10.953], [10.254, 6.326, 11.698], [8.18, 1.117, 6.109], [0.695, 7.567, 5.737], [9.844, 1.242, 8.118], [0.072, 10.287, 5.915], [0.232, 5.026, 5.266], [9.727, 8.798, 12.182], [2.716, 5.594, 5.68], [6.854, 4.629, 5.962], [5.634, 1.477, 6.329], [7.288, 1.22, 8.52], [7.793, 1.592, 12.782], [9.772, 1.103, 6.467], [10.228, 9.946, 11.174], [5.046, 8.304, 6.908], [3.22, 8.6, 8.638], [7.201, 4.938, 10.166], [7.603, 6.416, 9.674], [6.85, 6.189, 6.472], [1.694, 8.576, 9.289], [0.929, 5.877, 7.695], [10.278, 2.436, 5.669], [1.226, 7.832, 15.946], [7.044, 1.832, 7.024], [5.84, 5.129, 16.166], [3.684, 3.121, 21.624], [5.013, 3.33, 15.582], [2.435, 6.613, 23.21], [6.538, 4.868, 23.634], [9.309, 1.71, 15.382], [3.272, 10.292, 19.579], [1.289, 4.864, 23.637], [2.436, 3.115, 23.21], [4.951, 8.244, 20.012], [8.933, 3.115, 21.624], [7.49, 1.346, 19.635], [1.396, 1.121, 16.107], [10.347, 8.363, 22.106], [7.685, 3.116, 23.211], [4.549, 9.916, 18.128], [3.309, 3.325, 19.459], [1.291, 8.364, 23.631], [5.098, 8.367, 22.106], [6.212, 10.117, 21.821], [4.787, 4.915, 19.965], [6.063, 4.969, 18.241], [10.192, 4.498, 20.016], [1.291, 1.366, 23.633], [8.932, 6.618, 21.624], [10.064, 1.411, 19.957], [9.595, 2.811, 17.737], [6.004, 8.4, 18.214], [3.732, 4.869, 23.582], [8.728, 6.635, 19.412], [0.961, 6.612, 21.821], [1.404, 3.559, 14.487], [7.61, 8.371, 19.621], [1.669, 10.108, 18.35], [8.628, 10.179, 19.46], [2.348, 8.362, 19.95], [0.963, 3.116, 21.82], [3.682, 10.115, 21.623], [2.273, 1.616, 19.47], [10.348, 4.864, 22.107], [2.147, 5.273, 19.577], [4.516, 3.489, 17.83], [0.725, 1.448, 18.061], [7.245, 9.991, 17.66], [8.982, 1.369, 23.582], [2.434, 10.114, 23.208], [3.194, 0.211, 15.124], [4.671, 1.493, 19.939], [7.371, 8.945, 14.601], [10.348, 1.366, 22.106], [6.54, 1.366, 23.636], [7.684, 6.616, 23.209], [8.602, 3.017, 19.483], [3.733, 8.366, 23.581], [3.512, 6.79, 19.601], [3.732, 1.367, 23.576], [10.13, 8.346, 19.795], [8.979, 4.867, 23.579], [5.098, 4.867, 22.107], [4.651, 6.61, 17.963], [8.983, 8.366, 23.582], [8.932, 10.117, 21.625], [0.586, 1.887, 14.369], [6.212, 3.116, 21.822], [3.683, 6.616, 21.624], [6.541, 8.368, 23.633], [9.77, -0.06, 17.876], [0.959, 10.115, 21.82], [8.978, 4.722, 15.538], [5.1, 1.366, 22.105], [7.686, 10.116, 23.211], [6.212, 6.618, 21.819], [2.346, 8.911, 15.409], [5.821, 1.308, 18.028], [3.919, 6.53, 15.56], [1.056, 8.532, 18.751], [8.825, 10.051, 15.881], [3.091, 3.305, 12.713], [7.53, 6.482, 15.378], [4.371, 1.492, 16.143], [7.187, 3.266, 17.624], [10.556, 5.243, 13.918], [1.749, 7.517, 17.485], [10.278, 6.008, 18.167], [7.36, 6.666, 17.807], [8.535, 3.159, 16.234], [6.918, 4.053, 12.615], [2.333, 1.145, 13.622], [5.557, 8.232, 16.22], [7.614, 4.892, 19.644], [1.148, 9.6, 10.465], [10.18, 8.282, 15.862]]}, "notes_on_the_results": {"known_limit": "Where our DFT code holds a lanthanide's 4f shell in the core, it uses pslibrary's PAW files with an added f projector. That projector was set by agreement with VASP, so a repeat in VASP isn't wholly independent. "}, "run_times": ["melt and quench of 2 cells with the learned potential PET-MAD, 64 runs (164 atoms): 2,030 to 4,439 s each on 4 vCPUs (AMD EPYC, Intel Xeon).", "r²SCAN relaxation in our DFT code, 128 runs (164 atoms): 111 to 1,265 s each on 16 vCPUs (AMD EPYC, Intel Xeon).", "HSE06 single point in our DFT code, 4 runs (164 atoms): 467 to 897 s each on 16 vCPUs (AMD EPYC, Intel Xeon)."]}